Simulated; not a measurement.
{"material": "amorphous SiO₂/largely crystalline HfO₂ with an oxide layer of 75% Gd and 25% Be", "family": "dipole layers between amorphous silica and largely crystalline hafnia", "design": {"dopant": "Be", "codopant": "Gd", "share": 75}, "added_cations_1e14_per_cm2": {"Be": 1.81, "Gd": 5.44}, "method": "Learned potentials made this structure. NEP89 quenched the two films, and PET-MAD relaxed them, and then, with every mass set to 25 u, melted the middle of the stack at 5000 K, held it at 3200 K for 4.5 ps, cooled it to 1400 K in 9 ps and then to 100 K, and relaxed it. r²SCAN in VASP at 420 eV (PAW, Γ point, dipole correction) then relaxed it for up to 12 steps, towards 0.12 eV/Å. Atoms tagged 0 stayed where the potentials put them, and those tagged 2 moved as one body. A threshold shift is the vacuum step of a blank, which is the same stack with a layer of HfO₂, less this stack's. The learned potential is poor for open 4f shells, so it melted Y in place of Gd, and only the DFT relaxation tells the two apart. There Gd is trivalent, with its 4f electrons held in the core, so their levels are left out of the gap. Our DFT code has no PAW file of Eu, Gd or Yb with 4f in the core, so VASP calculated these cells. The undoped ones are our DFT code's.", "check_against_measurements": "This method missed its check: for six elements, differences between mean shifts were 0.32 V off, where 0.25 was allowed and predicting no change gives 0.44. That supports a large change's direction, and not its size. The other quantities are unchecked. No measured shift was compared for Be. Measured with Gd alone, in other stacks: about −0.35 V from a cap of unknown dose, though +0.11 V without the gate's silicon overlayer (Caraveo-Frescas et al., Applied Physics Letters, 2012).", "limits": "There is no silicon channel, gate metal or fixed charge, and the layer was put at the interface by hand. The potentials have no explicit long-range electrostatics. PET-MAD's energies favour large dipoles more than r²SCAN's do, so it probably exaggerates differences between layers. The slab's free faces can set its gap. The melt's height is fixed by an assumed volume for each oxide, which the added thickness mostly repeats.", "note": "This is one small glass. Its step scatters from glass to glass by 0.6 to 1.2 V, depending on the layer, so only the mean of many is a prediction. A state's shares are of its weight inside VASP's PAW spheres, and another division would give other shares.", "zero_of_the_shifts": "The blank only adds HfO₂ to HfO₂, which should shift nothing, yet its vacuum step lies 0.26 ± 0.05 V from that of the stack with no layer, for an unknown cause. So the zero of these shifts is unsure by about that much, and those from the blank were mostly more negative than the measured ones.", "threshold_shift_of_all_cells_V": {"mean": -0.339, "standard_error": 0.062, "cells": 125, "mean_from_the_stack_with_no_layer": -0.072}, "r2SCAN": {"vacuum_step_hafnia_less_silica_eV": -1.083, "slab_gap_eV": 4.309, "highest_filled_state_shares": {"Si": 0.0, "O": 0.91, "Hf": 0.09, "Gd": 0.0, "Be": 0.0}, "lowest_empty_state_shares": {"Si": 0.0, "O": 0.14, "Hf": 0.86, "Gd": 0.0, "Be": 0.0}, "threshold_shift_V": -0.518, "largest_force_left_eV_per_angstrom": 0.09, "dopants": {"Be": {"effective_coordination_number": 2.88, "oxygen_bond_angstrom": 1.547, "share_of_its_oxygens_on_Si": 0.67, "share_of_its_oxygens_on_Hf": 0.33}, "Gd": {"effective_coordination_number": 4.75, "oxygen_bond_angstrom": 2.263, "share_of_its_oxygens_on_Si": 0.32, "share_of_its_oxygens_on_Hf": 0.64}}, "Si_O_Si_bridges": 43, "oxygens_on_one_Si": 10, "O_O_bonds": 0}, "structure_from_the_learned_potentials": {"cell_angstrom": [10.5, 10.5, 29.0], "elements": "Si Si Si Si O Si O O O O O O O O Si O Si O O O O Si Si O Si O Si Si O Si O Si O O Si O O Si Si O Si O O O Si O Si O O O O O O O O Si O O O Si O O O O O O Si O O O Si O O O O Hf Hf Hf O O Hf O Hf O Hf O O Hf O O Hf Hf O O Hf Hf O O Hf Hf O O O O Hf O O Hf O Hf O O Hf O O O O O O O Hf O O O O Hf Hf O O O O O Hf Hf O O O O O O O O Hf Hf Gd Gd O Gd O O Gd Gd O O O O O Be Gd Be O O O", "tags": "1011010101001010100110011001000000101001000111001101111100101101010111101222222221111221111221211111112211122121212122121112112122111222121222221111111111111111111", "positions_angstrom": [[7.551, 1.622, 13.007], [0.029, 0.477, 6.418], [3.75, 2.042, 11.894], [1.367, 0.95, 10.039], [0.359, 4.674, 5.779], [9.682, 2.817, 11.131], [9.82, 3.483, 7.801], [8.969, 2.417, 12.571], [0.684, 6.24, 7.989], [7.118, 0.738, 11.767], [0.181, 1.954, 5.767], [3.672, 9.9, 8.07], [9.513, 7.765, 10.211], [10.15, 7.222, 5.79], [4.232, 3.983, 9.707], [7.643, 7.976, 5.868], [10.158, 6.486, 9.309], [6.54, 6.491, 7.666], [8.519, 3.264, 5.498], [5.846, 10.396, 9.616], [8.97, 8.29, 12.999], [5.299, 6.483, 8.678], [2.772, 0.63, 7.469], [4.164, 6.342, 14.84], [7.116, 10.136, 10.586], [7.267, 3.893, 7.72], [9.726, 9.904, 8.939], [1.485, 4.93, 11.258], [4.418, 3.445, 8.169], [9.18, 8.419, 6.294], [9.658, 9.838, 5.619], [4.358, 3.107, 6.599], [4.987, 6.878, 5.587], [2.139, 1.494, 8.697], [0.803, 6.068, 13.997], [1.559, 10.446, 6.627], [7.928, 0.784, 14.359], [0.732, 6.16, 6.359], [6.57, 6.749, 6.078], [5.139, 7.955, 9.259], [3.713, 6.039, 6.25], [9.44, 8.628, 7.914], [3.912, 6.239, 7.854], [4.648, 2.761, 10.699], [4.538, 9.433, 9.427], [5.172, 8.822, 13.301], [8.556, 4.02, 8.675], [9.779, 0.637, 7.863], [4.565, 0.773, 12.516], [8.103, 6.193, 11.891], [2.232, 6.563, 5.857], [10.462, 1.647, 10.404], [5.247, 5.288, 9.809], [7.179, 8.623, 11.128], [8.504, 3.29, 10.122], [8.479, 7.701, 11.525], [7.074, 5.351, 5.427], [8.817, 5.601, 8.998], [1.734, 5.545, 12.742], [9.993, 3.36, 6.19], [0.344, 3.82, 11.574], [2.379, 1.359, 11.248], [3.708, 4.437, 5.902], [0.728, 9.952, 9.679], [3.584, 1.677, 6.51], [0.726, 6.038, 10.419], [7.146, 3.866, 6.096], [2.773, 4.439, 10.375], [3.804, 9.382, 10.884], [8.5, 10.357, 9.834], [4.05, 9.713, 12.497], [5.812, 2.971, 5.865], [9.293, 5.234, 17.808], [0.712, 6.56, 23.52], [7.716, 6.559, 23.513], [4.215, 10.441, 22.042], [5.964, 2.605, 23.143], [7.715, 10.443, 22.044], [5.965, 4.076, 21.75], [9.467, 6.604, 21.557], [9.464, 2.605, 23.149], [7.779, 3.18, 16.369], [5.626, 7.776, 14.902], [0.492, 7.782, 19.491], [2.467, 7.174, 16.026], [5.966, 6.603, 21.557], [9.465, 4.076, 21.759], [4.112, 9.956, 17.727], [0.637, 10.27, 14.747], [2.743, 3.101, 17.234], [7.483, 9.327, 17.976], [7.715, 5.19, 22.04], [7.711, 3.753, 23.57], [0.827, 5.306, 19.799], [0.715, 5.192, 22.045], [6.047, 1.422, 19.473], [2.169, 0.153, 17.454], [7.676, 5.366, 19.933], [9.477, 1.234, 19.398], [0.868, 9.388, 18.27], [4.414, 0.272, 19.661], [7.624, 0.036, 19.845], [2.461, 1.356, 21.56], [2.464, 9.329, 21.759], [9.529, 6.407, 19.448], [2.828, 8.499, 18.685], [4.101, 8.46, 16.218], [0.713, 10.443, 22.046], [5.966, 1.353, 21.56], [4.267, 4.303, 17.428], [2.461, 6.607, 21.562], [0.534, 0.058, 19.932], [4.215, 5.191, 22.041], [1.413, 5.475, 15.386], [4.216, 6.558, 23.515], [6.632, 2.816, 13.607], [9.464, 9.327, 21.754], [4.216, 3.75, 23.568], [5.628, 8.47, 18.519], [5.966, 9.325, 21.753], [6.069, 6.735, 19.397], [8.027, 7.713, 19.027], [10.367, 2.594, 18.454], [0.714, 1.31, 23.52], [4.23, 5.78, 19.826], [7.604, 4.097, 18.124], [2.464, 2.605, 23.146], [9.394, 10.183, 17.784], [7.713, 9.001, 23.57], [0.712, 9.003, 23.571], [2.732, 5.851, 17.617], [4.211, 0.741, 16.036], [2.366, 6.734, 19.485], [2.463, 7.855, 23.147], [4.215, 9.0, 23.569], [0.715, 3.753, 23.573], [0.849, 8.052, 16.758], [7.715, 1.31, 23.519], [6.843, 6.25, 14.23], [4.214, 1.308, 23.514], [2.465, 4.077, 21.756], [9.464, 1.356, 21.563], [5.965, 7.853, 23.143], [9.464, 7.854, 23.143], [9.168, 9.44, 14.814], [0.846, 4.145, 17.392], [7.279, 8.731, 16.002], [5.065, 4.608, 13.783], [2.68, 9.643, 13.278], [5.517, 3.049, 18.372], [2.102, 1.379, 15.68], [9.158, 3.509, 14.718], [7.824, 2.583, 19.42], [6.23, 0.44, 17.634], [3.552, 3.128, 13.06], [6.099, 5.541, 17.78], [9.695, 5.65, 14.003], [1.45, 9.215, 13.966], [6.063, 1.773, 15.736], [8.23, 6.29, 13.424], [0.378, 2.865, 15.589], [4.982, 3.725, 15.7], [1.207, 7.651, 14.197]]}, "structure_after_r2SCAN": {"cell_angstrom": [10.5, 10.5, 29.0], "elements": "Si Si Si Si O Si O O O O O O O O Si O Si O O O O Si Si O Si O Si Si O Si O Si O O Si O O Si Si O Si O O O Si O Si O O O O O O O O Si O O O Si O O O O O O Si O O O Si O O O O Hf Hf Hf O O Hf O Hf O Hf O O Hf O O Hf Hf O O Hf Hf O O Hf Hf O O O O Hf O O Hf O Hf O O Hf O O O O O O O Hf O O O O Hf Hf O O O O O Hf Hf O O O O O O O O Hf Hf Gd Gd O Gd O O Gd Gd O O O O O Be Gd Be O O O", "tags": "1011010101001010100110011001000000101001000111001101111100101101010111101222222221111221111221211111112211122121212122121112112122111222121222221111111111111111111", "positions_angstrom": [[7.577, 1.587, 12.906], [0.029, 0.477, 6.418], [3.723, 1.92, 11.902], [1.36, 0.904, 10.012], [0.359, 4.674, 5.779], [9.664, 2.774, 11.054], [9.82, 3.483, 7.801], [9.011, 2.378, 12.508], [0.684, 6.24, 7.989], [7.123, 0.789, 11.632], [0.181, 1.954, 5.767], [3.672, 9.9, 8.07], [9.501, 7.838, 10.131], [10.15, 7.222, 5.79], [4.213, 3.992, 9.694], [7.643, 7.976, 5.868], [10.143, 6.532, 9.283], [6.54, 6.491, 7.666], [8.519, 3.264, 5.498], [5.784, 10.425, 9.573], [9.029, 8.421, 12.822], [5.299, 6.483, 8.678], [2.772, 0.63, 7.469], [4.124, 6.244, 14.599], [7.084, 10.157, 10.501], [7.267, 3.893, 7.72], [9.726, 9.904, 8.939], [1.457, 4.936, 11.111], [4.418, 3.445, 8.169], [9.18, 8.419, 6.294], [9.658, 9.838, 5.619], [4.358, 3.107, 6.599], [4.987, 6.878, 5.587], [2.139, 1.494, 8.697], [0.81, 6.021, 13.785], [1.559, 10.446, 6.627], [7.902, 0.699, 14.226], [0.732, 6.16, 6.359], [6.57, 6.749, 6.078], [5.156, 7.958, 9.232], [3.713, 6.039, 6.25], [9.44, 8.628, 7.914], [3.912, 6.239, 7.854], [4.58, 2.864, 10.825], [4.519, 9.412, 9.404], [5.216, 8.684, 13.134], [8.556, 4.02, 8.675], [9.779, 0.637, 7.863], [4.656, 0.668, 12.361], [8.088, 6.25, 11.726], [2.232, 6.563, 5.857], [10.454, 1.575, 10.396], [5.234, 5.288, 9.81], [7.136, 8.645, 11.032], [8.46, 3.23, 10.08], [8.466, 7.771, 11.44], [7.074, 5.351, 5.427], [8.817, 5.601, 8.998], [1.803, 5.387, 12.622], [9.993, 3.36, 6.19], [0.292, 3.848, 11.358], [2.383, 1.261, 11.214], [3.708, 4.437, 5.902], [0.738, 9.914, 9.647], [3.584, 1.677, 6.51], [0.723, 6.156, 10.419], [7.146, 3.866, 6.096], [2.71, 4.437, 10.204], [3.744, 9.305, 10.834], [8.46, 10.376, 9.748], [4.097, 9.627, 12.422], [5.812, 2.971, 5.865], [9.313, 5.04, 17.501], [0.749, 6.319, 23.175], [7.752, 6.319, 23.168], [4.252, 10.2, 21.697], [6.001, 2.364, 22.798], [7.752, 10.202, 21.699], [6.001, 3.835, 21.405], [9.504, 6.364, 21.212], [9.501, 2.364, 22.804], [7.846, 2.997, 16.177], [5.654, 7.608, 14.706], [0.512, 7.565, 19.057], [2.504, 7.077, 15.798], [6.003, 6.363, 21.212], [9.502, 3.835, 21.414], [4.102, 9.818, 17.425], [0.646, 10.241, 14.451], [2.854, 2.944, 17.024], [7.458, 9.114, 17.726], [7.752, 4.95, 21.695], [7.748, 3.512, 23.225], [0.865, 5.121, 19.486], [0.752, 4.952, 21.7], [6.077, 1.218, 19.169], [2.191, 0.001, 17.096], [7.723, 5.151, 19.629], [9.479, 1.001, 19.083], [0.896, 9.244, 17.901], [4.43, 0.078, 19.364], [7.648, -0.194, 19.542], [2.498, 1.115, 21.215], [2.5, 9.088, 21.414], [9.555, 6.211, 19.117], [2.804, 8.299, 18.281], [4.162, 8.316, 15.971], [0.75, 10.202, 21.701], [6.003, 1.112, 21.215], [4.308, 4.186, 17.277], [2.498, 6.366, 21.217], [0.545, -0.174, 19.595], [4.252, 4.951, 21.696], [1.357, 5.433, 15.195], [4.253, 6.317, 23.17], [6.637, 2.783, 13.446], [9.5, 9.086, 21.409], [4.252, 3.51, 23.223], [5.635, 8.266, 18.278], [6.002, 9.084, 21.408], [6.117, 6.536, 19.095], [8.039, 7.495, 18.74], [10.354, 2.393, 18.196], [0.751, 1.07, 23.175], [4.26, 5.519, 19.458], [7.641, 3.887, 17.903], [2.501, 2.364, 22.801], [9.376, 9.984, 17.442], [7.75, 8.761, 23.225], [0.748, 8.762, 23.226], [2.752, 5.712, 17.334], [4.272, 0.563, 15.784], [2.372, 6.562, 19.17], [2.5, 7.614, 22.802], [4.252, 8.759, 23.224], [0.752, 3.512, 23.228], [0.814, 8.004, 16.335], [7.752, 1.069, 23.174], [6.832, 6.057, 14.035], [4.251, 1.068, 23.17], [2.502, 3.837, 21.412], [9.501, 1.115, 21.218], [6.002, 7.613, 22.798], [9.5, 7.613, 22.798], [9.221, 9.376, 14.743], [0.927, 3.939, 17.178], [7.237, 8.514, 15.789], [4.982, 4.474, 13.574], [2.781, 9.678, 13.304], [5.588, 2.866, 18.102], [2.215, 1.269, 15.204], [9.21, 3.508, 14.587], [7.845, 2.343, 19.161], [6.251, 0.239, 17.377], [3.404, 2.787, 13.214], [6.176, 5.356, 17.5], [9.697, 5.637, 13.743], [1.467, 9.148, 13.753], [6.085, 1.69, 15.552], [8.178, 6.107, 13.224], [0.469, 2.752, 15.323], [5.01, 3.676, 15.525], [1.29, 7.582, 13.875]]}, "run_times": ["melt and quench of 2 cells with the learned potential PET-MAD, 64 runs (163 atoms): 2,070 to 7,181 s each on 4 vCPUs (AMD EPYC, Intel Xeon).", "r²SCAN relaxation in VASP, 127 runs (163 atoms): 736 to 7,932 s each on 16 vCPUs (AMD EPYC, Intel Xeon).", "HSE06 single point in VASP, 4 runs (163 atoms): 1,262 to 3,246 s each on 16 vCPUs (AMD EPYC)."]}